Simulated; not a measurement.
{"formula": "Rb2BeSiO4", "space_group": "Fddd", "property": "relaxed structure and formation energy", "method": {"name": "r²SCAN", "program": "dft", "known_error": "On oxides and halides in our tests, it missed measured formation enthalpies by 0.07 eV per atom and volumes by 1% on average. Its competing phases and elements may have used any of our builds. Put on one zero, their energies agreed within 0.13 meV per atom in nine of ten, but about one magnetic run in fifty ended in another state."}, "notes": ["A learned potential took the relaxation's first steps, and DFT finished it. No distortion of lower symmetry was looked for, except any that an order of spins or orbitals brings, so the crystal may be unstable against one.", "The hull is built from a list of measured and predicted phases of these elements, in the same method. Most of those were relaxed by a learned potential and then loosely by DFT, which in a few left the potential's cell as it was.", "The formation energy is relative to bcc Rb, hcp Be, diamond Si and O₂ molecules.", "The gap in r²SCAN is typically 20 to 30% too narrow, by our tests."], "values": {"formation_energy_eV_per_atom": -2.578, "energy_above_hull_meV_per_atom": 54, "cohesive_energy_eV_per_atom": 5.24, "band_gap_eV": 5.14, "gap_is_direct": true, "least_direct_gap_eV": 5.14, "density_g_per_cm3": 3.52, "volume_Å3_per_atom": 16.06, "magnetic_order": "none", "dimensions_of_bonding": 3, "is_polar": false, "nearest_neighbours_Å": {"Si–O": 1.64, "Be–O": 1.65, "Rb–O": 2.99}, "neighbours": {"Rb": "8 O at 2.99 to 3.14 Å", "Be": "4 O at 1.65 Å [BeO₄ tetrahedron, angles 95 to 119°]", "Si": "4 O at 1.64 Å [SiO₄ tetrahedron, angles 96 to 118°]", "O": "1 Si at 1.64 Å, 1 Be at 1.65 Å and 4 Rb at 2.99 to 3.14 Å"}, "shortest_distances_of_other_pairs_Å": {"Be–Si": 2.22, "Rb–Be": 3.46, "Rb–Si": 3.46, "Rb–Rb": 3.61}, "lowest_mixture_of_other_formulas": [{"formula": "Rb2SiO3", "space_group": "P2_1/c", "share_of_atoms": 0.75, "formation_energy_eV_per_atom": -2.498, "structure_is_from": "the Materials Project"}, {"formula": "BeO", "space_group": "P6_3mc", "share_of_atoms": 0.25, "formation_energy_eV_per_atom": -2.978, "structure_is_from": "the Materials Project"}], "energy_above_that_mixture_meV_per_atom": 40}, "structure": {"origin_choice": 2, "cell": {"a": 4.434, "b": 11.487, "c": 20.181}, "sites": [["Rb", "16g", 0.125, 0.125, 0.2969], ["Be", "8a", 0.125, 0.125, 0.125], ["Si", "8b", 0.125, 0.125, 0.625], ["O", "32h", 0.1221, 0.2987, 0.8332]], "relaxed_in": "r²SCAN", "before_relaxation": {"source": "a calculated one from the Alexandria database", "space_group": "Fddd", "origin_choice": 2, "cell": {"a": 4.482, "b": 11.73, "c": 20.55}, "sites": [["Rb", "16g", 0.125, 0.125, 0.2967], ["Be", "8a", 0.125, 0.125, 0.125], ["Si", "8b", 0.125, 0.125, 0.625], ["O", "32h", 0.1225, 0.2995, 0.8335]]}}, "notes_on_the_results": {"notes": ["Through its 4 O, Be shares edges with 2 Si. Through its 4 O, Si shares edges with 2 Be. That count leaves out Rb.", "The crystal lies 54 meV per atom above another structure of this formula, one from our own calculations in space group Cmc2_1. That structure has a formation energy of −2.631 eV per atom and 14.7 Å³ per atom, and is listed with 16 atoms in its primitive cell. On its own mesh of k-points, that structure's gap is 5.2 eV in r²SCAN.", "No moments survive from a start with parallel spins.", "The band gap is direct, at Γ."]}, "run_times": {"relaxation_and_ground_state": ["The learned potential PET-MAD, first guess at the structure, which DFT may not use (16 atoms): 9 s on 4 vCPUs (AMD EPYC).", "r²SCAN single point, 2 runs (16 atoms): 16 s (48 k-points, spin-polarised) and 22 s (160 k-points) on 4 vCPUs (Intel Xeon).", "r²SCAN relaxation (16 atoms, 48 k-points, 5 steps): 21 s on 4 vCPUs (Intel Xeon).", "r²SCAN single point with band energies (16 atoms, 48 k-points, bands at 71 k-points): 4 s on 16 vCPUs (AMD EPYC).", "r²SCAN single point with band energies (16 atoms, 48 k-points, bands at 4 k-points): 10 s on 4 vCPUs (Intel Xeon).", "Together these used 6.3 vCPU-minutes."]}}